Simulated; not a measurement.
{"formula": "PbZrSiO5", "space_group": "C2/c", "property": "refractive index and optical absorption", "method": {"name": "r²SCAN with spin–orbit coupling, by independent particles, with the shift that would give HSE06's gap without the coupling, and without excitons, local fields or phonons", "program": "dft", "known_error": "In our tests it missed 15 measured gaps of compounds of Tl, Pb or Bi by 0.4 eV on average, mostly too low, and eight refractive indices were 4% too high."}, "notes": ["Each transition is smeared by 0.1 eV, which limits how well an onset is placed.", "The remaining notes are on the crystal's structure and ground state.", "The gap in r²SCAN is typically 20 to 30% too narrow, by our tests.", "With spin–orbit coupling a gap in r²SCAN is usually too narrow, so it needn't be nearer the real one than the gap without."], "structure": {"cell": {"a": 6.938, "b": 9.264, "c": 7.525, "beta": 114.3}, "sites": [["Pb", "4e", 0, 0.3271, 0.25], ["Zr", "4a", 0, 0, 0], ["Si", "4e", 0, 0.6833, 0.25], ["O", "4e", 0, 0.0774, 0.25], ["O", "8f", 0.093, 0.2125, 0.6244], ["O", "8f", 0.1852, 0.4215, 0.9005]], "relaxed_in": "r²SCAN", "starting_structure": "a calculated one from the Alexandria database"}, "values": {"refractive_index_at_long_wavelengths": 2.03, "electronic_permittivity": 4.12, "refractive_index_at_589_nm": 2.08, "refractive_index_at_589_nm_by_polarisation": {"at 5° from a": 2.05, "nearly perpendicular to the ab plane": 2.08, "along b": 2.12}, "birefringence_at_long_wavelengths": 0.063, "birefringence_at_589_nm": 0.067, "abbe_number": 28, "onset_of_direct_absorption_at_1_per_μm_eV": 4.59, "onset_above_band_gap_eV": 0.28, "onset_of_direct_absorption_at_10_per_μm_eV": 4.83, "direct_absorption_at_589_nm_per_μm": 0, "efficiency_of_an_ideal_solar_cell_0.5_μm_thick_by_direct_absorption_percent": 0.0}, "ground_state": {"method": "r²SCAN", "program": "dft", "energy_above_hull_meV_per_atom": 37, "magnetic_order": "none"}, "notes_on_the_results": {"notes": ["Every transition is moved up by 0.79 eV, which without the coupling would make the least direct gap 4.86 eV, as in HSE06. The coupling narrows r²SCAN's least direct gap by 0.38 eV, to 3.70 eV, which the shift makes 4.49 eV. It narrows r²SCAN's band gap by 0.36 eV, and the same change turns the 4.68 eV in HSE06 into 4.31 eV.", "Some polarisation reaches 1 per μm at 4.54 eV, and at 4.70 eV all of them do, a spread of 0.16 eV. The first polarisation lies along b and the last at 7° from c, 90° apart.", "Up to 11 eV, the mean ε₂, smoothed by 0.1 eV, has peaks of 2.3 at 5.1 eV, 6.2 at 7.1 eV and 4.8 at 8.5 eV.", "Without the coupling, by the same functional and shift, absorption would reach 1 per μm at 5.00 eV, which is 0.32 eV above its band gap of 4.68 eV; the spread between polarisations would be 0.20 eV; the index at 589 nm would be 2.05; the Abbe number would be 31.3; a film's efficiency would be 0.0%."]}, "run_times": {"this_property": ["r²SCAN single point (16 atoms, 45 k-points): 9 s on 4 vCPUs (Intel Xeon).", "HSE06 single point with band energies (16 atoms, 24 k-points, bands at 5 k-points): 15 s on 16 vCPUs (Intel Xeon).", "r²SCAN+SOC single point with band energies (16 atoms, 45 k-points, with a search for the band edges over many further k-points): 17 s on 16 vCPUs (Intel Xeon).", "r²SCAN+SOC single point with independent-particle optics (16 atoms, 63 k-points, 1,701-point k-mesh for the optics, 236 bands): 13 min on 16 vCPUs (Intel Xeon).", "r²SCAN single point with independent-particle optics (16 atoms, 63 k-points, 1,701-point k-mesh for the optics, 118 bands): 55 s on 16 vCPUs (Intel Xeon).", "r²SCAN single point with independent-particle optics (16 atoms, 84 k-points, 118 bands, k·p interpolation between the k-points): 67 s on 4 vCPUs (Intel Xeon).", "Together these used 3.8 vCPU-hours."]}}